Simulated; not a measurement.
{"formula": "AgCd2(BO3)2", "space_group": "P-1", "property": "effective masses", "method": {"name": "r²SCAN without spin–orbit coupling or phonons, as the bare bands' conductivity masses, averaged over each edge's carriers at 300 K", "program": "Our DFT code and BoltzTraP2 26.3.1"}, "notes": ["A carrier's mass is the harmonic mean over directions.", "The distance to the next band is the least at one k-point, among the states within 0.1 eV of the edge.", "The moments are held in their order, which a real crystal may have lost at 300 K. Another order, even of nearly the same energy, can halve or double a heavy mass.", "The remaining notes are on the crystal's structure and ground state.", "r²SCAN can choose the wrong magnetic order, or give one to a crystal that really has none."], "caution": "Some of these results are doubtful; see the notes after them.", "values": {"electron_mass_mₑ": 8.8, "electron_masses_by_direction_mₑ": {"at 8° from a": 4.7, "at 14° from [111]": 9.9, "at 17° from [01−1]": 37}, "electron_density_of_states_mass_mₑ": 8.5, "effective_density_of_conduction_states_at_300_K_per_cm3": 6.2e+20, "distance_to_the_next_conduction_band_of_its_spin_eV": 2.42, "hole_mass_mₑ": 8.9, "hole_masses_by_direction_mₑ": {"at 24° from a": 5.2, "at 3° from b": 9.3, "at 3° from the normal to the ab plane": 28}, "hole_density_of_states_mass_mₑ": 7.4, "effective_density_of_valence_states_at_300_K_per_cm3": 5.1e+20, "distance_to_the_next_valence_band_of_its_spin_eV": 0.59}, "structure": {"cell": {"a": 4.824, "b": 5.493, "c": 5.985, "alpha": 96.72, "beta": 111.96, "gamma": 111.88}, "sites": [["Ag", "1a", 0, 0, 0], ["Cd", "2i", 0.4282, 0.6579, 0.2637], ["B", "2i", 0.2801, 0.7339, 0.7485], ["O", "2i", 0.1313, 0.5164, 0.8222], ["O", "2i", 0.2212, 0.9594, 0.7566], ["O", "2i", 0.4758, 0.2657, 0.3256]], "relaxed_in": "r²SCAN", "starting_structure": "a calculated one from the Alexandria database"}, "ground_state": {"method": "r²SCAN", "program": "our DFT code", "energy_above_hull_meV_per_atom": 50, "magnetic_order": "antiferromagnetic"}, "repeats": [{"of": "a calculation of effective masses", "report": ["Carrier masses, on the structure that our DFT code relaxed, by BoltzTraP2 on VASP's bands in r²SCAN without spin–orbit coupling, whose gap is 0.72 eV. They are averaged over the carriers in all of a band edge's valleys at 300 K, with one relaxation time.", "Electrons: 4.77 mₑ at 8° from a, 9.95 at 14° from [111] and 36.0 at 18° from [01−1], with a harmonic mean of 8.88. Their density-of-states mass, with all bands and valleys, is 8.56 mₑ. At the edge's own wavevector, the next band of its spin lies 3.73 eV higher. Among the states within 0.1 eV of the edge, that vertical distance falls to about 2.40 eV.", "Holes: 5.21 mₑ at 26° from the normal to the bc plane, 9.22 at 5° from b and 25.6 at 3° from the normal to the ab plane, with a harmonic mean of 8.84. Their density-of-states mass, with all bands and valleys, is 7.39 mₑ. At the edge's own wavevector, the next band of its spin lies 0.86 eV lower. Among the states within 0.1 eV of the edge, that vertical distance falls to about 0.58 eV.", "The magnetic cell is twice as large as the crystal's primitive cell. That folds the bands, so the next band can be the same one, brought from another wavevector.", "Each run chooses its own uniform k-mesh, which here has 210 points, so part of any difference from another run may be the mesh's."], "run_times": {"this_calculation": ["BoltzTraP2, band interpolation and Boltzmann transport (22 atoms, 4 bands, 366 irreducible k-points): 3 s on 4 vCPUs (AMD EPYC)."]}}], "notes_on_the_results": {"notes": ["The gap of these bands, 0.71 eV, is well under HSE06's, 1.94, so their edges may be other states than the real ones, or have other shapes.", "The magnetic cell is twice as large as the crystal's primitive cell. That folds the bands, so the next band can be the same one, brought from another wavevector.", "The remaining notes are on the crystal's structure and ground state.", "Without a U, the gap in r²SCAN of a compound with moments on an open d shell can be several times too narrow."], "on_the_method": {"known_error": "We have no test on magnets or on bands as narrow as its electrons' and holes', whose masses depend strongly on the functional, and whose real carriers often hop as small polarons."}}, "run_times": {"this_property": ["Our DFT code, r²SCAN single point with band energies, 4 runs (22 atoms, 168 k-points, spin-polarised): from 41 s to 95 s (both of those: bands at 320 k-points) on 16 vCPUs (Intel Xeon), summing to 4.0 min.", "BoltzTraP2, band interpolation and Boltzmann transport (22 atoms, 4 bands, 366 irreducible k-points): 3 s on 4 vCPUs (AMD EPYC).", "Together these used 64 vCPU-minutes."]}}